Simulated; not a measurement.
{"film": "amorphous In–Ga–Zn oxide (In:Ga:Zn = 4:2:3)", "defect": "one added H", "method": "Plane-wave PAW DFT in VASP 6.6.1, with the potentials In_d, Ga_d_GW, Zn, O and H, at 450 eV, in a periodic amorphous cell of about 72 metal atoms, made self-consistent at the one k-point (¼, ¼, ¼). Each run begins with a rough one in PBEsol, which in a charged cell gives a BRMIX warning, as it starts from neutral atoms. Every run is a single point at a structure that r²SCAN relaxed in our DFT code, in a cell that a learned potential had quenched. A defect's structure is a minimum from a search about one site. It needn't be the lowest there, nor its charge the stable one. The cell has one defect for about 100 O, and a uniform background cancels any charge. Its O are matched to the perfect film's by the least movement, which also names any vacant site, and a distance from the defect is from the nearest of that site and its H. The O K edge is the absorption of X-rays by one O's 1s electron, in the dipole approximation, as the mean of three polarisations. The cell is made self-consistent, without spin, with a whole 1s electron or half of one taken from that O and from the cell, in the meta-GGA r²SCAN or LAK. With that density held, the empty levels are found at four special k-points. A line's energy is its level, plus the cost in total energy of the whole hole in the same functional, plus one constant for each method, which puts crystalline ZnO's highest peak at 537.6 eV, the median of seven published spectra, which span 1.1 eV. Lines are Gaussians, 1 eV wide at half height, and there are no vibrations or excitations of a second electron. Everything is for 528 to 548 eV. The edge is where the cross-section first reaches 0.25 Mb, the mean energy is weighted by it, and a peak is a maximum that stands out by 3% of the highest. An initial-state shift is the depth of r²SCAN's 1s level with no hole, less the mean in the perfect cell. For that, the levels of the half of the atoms that lie furthest from the defect are aligned with the perfect cell's. The O is the hydroxyl's, or at a vacancy the one within 4 Å whose level the vacancy changes most, up or down. It's compared with the O at the same site of the perfect film. A film's spectrum would be the mean over all its O. The initial-state shifts aren't corrected for the charged defect's periodic images or background. In, Ga and Zn count as bonded to O within 2.65, 2.35 and 2.5 Å, and to H within 2.45, 2.2 and 2.25, and H to O within 1.3.", "film's_making": "The film is modelled by 6 cubic, periodic and stoichiometric cells of 168 atoms, with no surface and no hydrogen of their own. A learned potential cooled each from a melt, at 10 K/ps from 1,900 to 700 K, at no pressure. 2 more of this film's cells were dropped for beginning to crystallise. r²SCAN relaxed the cells to zero pressure, though a cube keeps a shear stress of about 1 GPa, and aged them: it put a vacancy (neutral, and +2) or a proton at each O, or a hydride beside each metal atom, relaxed, undid that and relaxed again, and kept any form that was over 0.04 eV lower with no O–O or metal–metal bond. A wider search can still find lower ones. A sputtered or ALD film isn't made so, and its structure may differ.", "known_errors": "At three sites in r²SCAN with a whole hole, a 3×3×3 mesh in place of the four k-points changed the cross-section by 1% on average, and moved the edge and peaks by at most 0.1 eV, though a faint peak can come or go. No larger cell was tried, and no second code has repeated a spectrum.", "lab_check": "Six measured peaks of crystalline β-Ga₂O₃, In₂O₃ and Mg(OH)₂ were compared with our nearest ones. On the scale that we had fixed beforehand, from the highest peaks of ZnO and MgO, r²SCAN's with a whole hole were 1.0 eV off on average, or 30% of the peaks' spacing, which misses our bar of 15%. That matched different peaks of MgO, so after seeing the spectra we set the scale here on ZnO alone. On it the miss is 0.5 eV (15%) with a whole hole in either functional, which is no fresh test. Half a hole does as well on the oxides, but gives no separate first peak in the hydroxide. The heights weren't checked, and we found no measured spectrum of a film like these or of a defect.", "series": "O K edges: added H atoms in amorphous In–Ga–Zn oxide (In:Ga:Zn = 4:2:3)", "cell": {"name": "cell 6, site 152", "atoms_with_no_defect": "In32 Ga16 Zn24 O96", "side_Å": 13.03, "film's_density_g/cm³": 6.04}, "charge": "+1", "hydrogen_is": "a hydroxyl", "atoms_within_4_Å_of_the_defect_or_described_below,_by_their_numbers_in_this_cell,_xyz_in_Å": "H 168: 0.00 0.00 0.00; O 135: 0.05 0.41 -0.89; O 110: 0.40 0.99 1.79; O 146: 0.04 -2.18 1.03; In 24: 0.22 2.54 0.44; In 10: -1.86 0.97 -1.71; In 22: 2.25 0.61 -1.63; In 29: 0.90 -2.66 -0.77; Ga 45: -1.71 -2.07 1.45; Zn 49: 2.25 0.69 2.05; O 120: 1.93 -1.42 -2.15; O 137: 1.99 2.50 -0.63; O 143: 3.25 0.14 0.42; O 116: -1.38 2.99 -0.82; O 152: -1.95 -0.76 2.69; O 98: -3.30 1.18 -0.16; O 122: -2.91 -2.02 0.05; O 133: -0.45 -2.64 -2.57; In 26: -0.54 0.73 3.64; Zn 70: 1.06 -2.50 2.74; O 102: -2.99 -0.71 -2.34; O 91: 2.64 -1.29 2.68; Zn 55: -2.35 -2.55 -1.99", "O": "atom 135", "is": "a hydroxyl's O", "neighbours_(and_how_many_O_each_metal_has)": "In at 2.15 Å (5 O), In at 2.34 Å (6 O), In at 2.52 Å (5 O); H at 0.978 Å", "from_the_defect_Å": 0.98, "in_the_perfect_film": "In at 2.06 Å (5 O), In at 2.15 Å (6 O), In at 2.25 Å (5 O)", "moved_from_there_Å": 0.16, "initial-state_shift_in_r²SCAN_eV": 1.24, "of_which_the_change_from_the_perfect_film_eV": 1.56, "absorption_in_the_perfect_film": {"cross-section_in_Mb_at_every_0.5_eV_from_528_eV": {"r²SCAN, whole hole": "0.00 0.00 0.00 0.01 0.05 0.12 0.27 0.53 0.76 0.97 1.04 0.83 0.57 0.54 0.55 0.57 0.65 0.68 0.62 0.57 0.57 0.57 0.56 0.57 0.50 0.42 0.38 0.40 0.42 0.39 0.36 0.37 0.40 0.41 0.41 0.38 0.36 0.37 0.42 0.43 0.39", "r²SCAN, half a hole": "0.00 0.00 0.01 0.03 0.08 0.17 0.33 0.52 0.75 1.01 1.11 0.91 0.73 0.69 0.67 0.72 0.79 0.77 0.72 0.72 0.71 0.70 0.72 0.70 0.61 0.52 0.50 0.52 0.49 0.44 0.44 0.46 0.47 0.46 0.43 0.41 0.40 0.45 0.48 0.45 0.41", "LAK, whole hole": "0.00 0.00 0.00 0.01 0.06 0.13 0.29 0.54 0.76 0.95 1.02 0.82 0.59 0.55 0.55 0.55 0.62 0.64 0.59 0.55 0.55 0.53 0.52 0.54 0.50 0.42 0.38 0.40 0.42 0.38 0.35 0.37 0.40 0.41 0.40 0.37 0.36 0.37 0.41 0.41 0.38"}, "peaks_in_eV_(and_Mb)": {"r²SCAN, whole hole": "532.9 (1.04), 536.3 (0.68), 541.9 (0.42), 544.7 (0.41), 547.3 (0.43)", "r²SCAN, half a hole": "532.9 (1.12), 536.1 (0.79), 544.0 (0.47), 546.9 (0.48)", "LAK, whole hole": "532.9 (1.02), 536.3 (0.65), 541.9 (0.42), 544.5 (0.41), 547.3 (0.42)"}, "edge_eV": {"r²SCAN, whole hole": 530.96, "r²SCAN, half a hole": 530.76, "LAK, whole hole": 530.92}, "mean_energy_eV": {"r²SCAN, whole hole": 538.24, "r²SCAN, half a hole": 538.27, "LAK, whole hole": 538.21}}, "absorption_with_the_defect": {"cross-section_in_Mb_at_every_0.5_eV_from_528_eV": {"r²SCAN, whole hole": "0.00 0.00 0.00 0.00 0.00 0.00 0.00 0.00 0.01 0.05 0.15 0.41 0.70 0.88 1.00 1.03 1.02 1.08 1.11 1.15 1.06 0.89 0.80 0.76 0.67 0.59 0.53 0.46 0.40 0.37 0.32 0.28 0.27 0.29 0.30 0.32 0.32 0.36 0.41 0.42 0.38", "r²SCAN, half a hole": "0.00 0.00 0.00 0.00 0.00 0.00 0.00 0.01 0.03 0.08 0.20 0.39 0.57 0.75 0.84 0.77 0.69 0.71 0.81 1.04 1.21 1.20 1.16 1.12 1.06 0.97 0.83 0.70 0.61 0.52 0.43 0.37 0.36 0.36 0.37 0.37 0.37 0.42 0.44 0.41 0.39", "LAK, whole hole": "0.00 0.00 0.00 0.00 0.00 0.00 0.00 0.00 0.02 0.06 0.14 0.36 0.66 0.87 1.05 1.15 1.12 1.09 1.09 1.08 0.96 0.81 0.74 0.72 0.67 0.59 0.51 0.45 0.40 0.37 0.34 0.30 0.28 0.30 0.31 0.32 0.33 0.35 0.41 0.41 0.38"}, "peaks_in_eV_(and_Mb)": {"r²SCAN, whole hole": "537.5 (1.15), 547.2 (0.42)", "r²SCAN, half a hole": "535.0 (0.85), 538.1 (1.22), 546.9 (0.44)", "LAK, whole hole": "535.5 (1.15), 547.3 (0.42)"}, "edge_eV": {"r²SCAN, whole hole": 533.24, "r²SCAN, half a hole": 533.13, "LAK, whole hole": 533.3}, "mean_energy_eV": {"r²SCAN, whole hole": 538.99, "r²SCAN, half a hole": 539.55, "LAK, whole hole": 538.99}}, "change_from_the_perfect_film_eV": {"edge": {"r²SCAN, whole hole": 2.27, "r²SCAN, half a hole": 2.38, "LAK, whole hole": 2.38}, "mean energy": {"r²SCAN, whole hole": 0.76, "r²SCAN, half a hole": 1.29, "LAK, whole hole": 0.78}}, "run_times": ["r²SCAN ground state, with core levels and field gradients, in VASP, 2 runs (168 to 169 atoms): 457 to 496 s each on 16 vCPUs (AMD EPYC).", "r²SCAN single point with a core hole, and its absorption at that density, in VASP, 2 runs (168 to 169 atoms): 2,372 to 3,382 s each on 16 vCPUs (AMD EPYC).", "r²SCAN single point with half a core hole, and its absorption at that density, in VASP, 2 runs (168 to 169 atoms): 2,140 to 4,375 s each on 16 vCPUs (AMD EPYC, Intel Xeon).", "LAK single point with a core hole, and its absorption at that density, in VASP, 2 runs (168 to 169 atoms): 2,100 to 2,430 s each on 16 vCPUs (Intel Xeon).", "LAK ground state, with core levels and field gradients, in VASP, 2 runs (168 to 169 atoms): 709 to 790 s each on 16 vCPUs (AMD EPYC, Intel Xeon)."]}